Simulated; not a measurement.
{"formula": "Fe4Al13", "space_group": "C2/m", "property": "vacancy", "of": {"defect": "Al vacancy", "site": ["Al", "2a", 0, 0, 0], "charge": 0}, "method": {"name": "r²SCAN supercell, relaxed in a fixed cell", "program": "dft", "known_error": "In 25 pure metals the vacancy's energy was 0.3 eV from the measured one on average and up to 1.1 eV off; no alloy or metallic compound was checked, and of magnetic compounds only two oxides, whose O vacancies were 0.3 and 0.9 eV too high."}, "notes": ["Those differ slightly, which adds to the error of any difference between the runs, and can by itself fail a check.", "It is in an antiferromagnetic supercell of 204 atoms that repeats every 8.6 Å.", "In the compound the chemical potential of Al is at most its element's, and wherever it is lower, the vacancy costs less by as much.", "An element's sites are numbered in the order in which the structure lists them.", "The remaining notes are on the crystal's structure and ground state.", "r²SCAN can give a metal moments that are too large, or that the real one lacks, and can choose the wrong order."], "caution": "The crystal's structure or ground state is in some doubt; see the notes after the results.", "values": {"formation_energy_with_its_atom_put_in_its_element_eV": 1.14, "the_same_with_no_atom_moved_eV": 1.9, "element_as": "fcc Al (space group Fm-3m)", "change_of_net_moment_muB": 0.0}, "structure": {"cell": {"a": 15.318, "b": 8, "c": 12.318, "beta": 107.78}, "sites": [["Fe", "4i", 0.0967, 0, 0.5144], ["Fe", "4i", 0.098, 0, 0.8764], ["Fe", "4i", 0.4091, 0, 0.512], ["Fe", "4i", 0.4153, 0, 0.118], ["Fe", "8j", 0.1805, 0.2942, 0.2233], ["Al", "2a", 0, 0, 0], ["Al", "4h", 0, 0.251, 0.5], ["Al", "4i", 0.0207, 0, 0.671], ["Al", "4i", 0.1743, 0, 0.2186], ["Al", "4i", 0.1945, 0, 0.7287], ["Al", "4i", 0.2599, 0, 0.5441], ["Al", "4i", 0.2629, 0, 0.9637], ["Al", "4i", 0.415, 0, 0.7135], ["Al", "4i", 0.4259, 0, 0.9202], ["Al", "4i", 0.4338, 0, 0.3265], ["Al", "8j", 0.0072, 0.2342, 0.1688], ["Al", "8j", 0.1318, 0.2134, 0.3907], ["Al", "8j", 0.1376, 0.2185, 0.0225], ["Al", "8j", 0.1779, 0.2794, 0.8352], ["Al", "8j", 0.1854, 0.2828, 0.6113]], "relaxed_in": "r²SCAN", "starting_structure": "a calculated one from the Materials Project"}, "ground_state": {"method": "r²SCAN", "program": "dft", "energy_above_hull_meV_per_atom": 0, "magnetic_order": "antiferromagnetic", "kind_of_order_is_decided_in_this_method": false}, "notes_on_the_results": {"notes": ["Of the sites that DFT relaxed, the cheapest is Al1.", "Relaxing moves the nearest atoms: 2 Fe by 0.18 Å outwards; 8 Al by 0.10 to 0.21 Å inwards.", "A learned potential (PET-OMat) gave DFT its first guesses, and found no other low minimum by pushing the atoms around this vacancy. Also relaxed: Al6 from a pushed guess, 0.05 eV higher (its largest move is Fe's 2.47 Å and its shortest new contact is Fe–Fe at 2.46 Å); Al8, 0.06 eV higher (its largest move is Al's 0.40 Å and its shortest new contact is Al–Al at 3.24 Å); Al6 from another pushed guess, 0.08 eV higher (its largest move is Fe's 2.53 Å and its shortest new contact is Fe–Fe at 2.41 Å); Al9 from its first guess, 0.27 eV higher; Al4, 0.30 eV higher; Al9 from the undistorted crystal, 0.31 eV higher; Al13, 0.65 eV higher; Al7, 0.67 eV higher; Al12, 0.70 eV higher; Al5, 0.70 eV higher; Al15, 0.83 eV higher; Al3 from the undistorted crystal, 1.25 eV higher. Part of that comparison is only on the relaxation's coarser k-points. The calculation didn't finish for a second starting structure for Al10, a second starting structure for Al8, a second starting structure for Al6 and a second starting structure for Al5, which might be lower. Al10 doesn't count, since on relaxing a neighbour moves into the vacancy. Further sites were relaxed only with that potential, which puts Al2 higher, though it can misrank them, but can't rule out Al14 and Al11.", "The remaining notes are on the crystal's structure and ground state.", "The magnetic order is undecided, since the lowest states are too close to rank with confidence."]}, "run_times": {"this_property": ["Choice of a supercell: 2 s on 16 vCPUs (AMD EPYC).", "The learned potential PET-OMat, relaxations of a supercell with a vacancy (203 atoms, 15 defect positions): 10 min on 16 vCPUs (Intel Xeon).", "r²SCAN relaxation in a fixed cell, 13 runs (203 atoms, 6 k-points, spin-polarised): from 11 min (4 steps) to 27 min (5 steps) on 16 vCPUs (AMD EPYC), summing to 3.6 h.", "r²SCAN relaxation in a fixed cell (203 atoms, 6 k-points, spin-polarised, 5 steps): 5.0 h on 16 vCPUs (AMD EPYC).", "r²SCAN relaxation in a fixed cell, 2 runs (203 atoms, 6 k-points, spin-polarised): 3.5 h (5 steps) and 4.8 h (6 steps) on 32 vCPUs (AMD EPYC).", "r²SCAN relaxation in a fixed cell, with its SCF unconverged, 6 runs (203 atoms, 6 k-points, spin-polarised): from 93 min to 6.2 h (4 steps) on 16 vCPUs (AMD EPYC), summing to 22 h.", "r²SCAN single point, 13 runs (spin-polarised): from 69 s (102 atoms, 12 k-points) to 14 min (203 atoms, 6 k-points) on 16 vCPUs (AMD EPYC), summing to 2.2 h.", "r²SCAN relaxation in a fixed cell, unfinished, 2 runs (203 atoms, 6 k-points, spin-polarised): 8.2 h each on 16 vCPUs (AMD EPYC).", "r²SCAN relaxation in a fixed cell, out of memory, 2 runs (203 atoms, 6 k-points, spin-polarised): 7 s each on 32 vCPUs (AMD EPYC).", "r²SCAN single point, with its SCF unconverged (203 atoms, 6 k-points, spin-polarised): 57 min on 16 vCPUs (AMD EPYC).", "r²SCAN single point (203 atoms, 6 k-points, spin-polarised): 98 min on 32 vCPUs (AMD EPYC).", "r²SCAN single point, 4 runs (203 atoms, 48 k-points, spin-polarised): 20 to 41 min each on 32 vCPUs (Intel Xeon), summing to 2.1 h.", "r²SCAN relaxation in a fixed cell (204 atoms, 6 k-points, spin-polarised, 5 steps): 5.2 min on 16 vCPUs (AMD EPYC).", "Together these used 1195 vCPU-hours.", "Its runs, timed or not, include those on the perfect crystal, but not any shared ones behind its element's energy."]}}